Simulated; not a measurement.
{"formula": "C16H14N2O3S", "space_group": "P-1", "property": "electric field gradients and quadrupole couplings", "method": {"name": "r²SCAN+rVV10", "program": "dft", "known_error": "In our tests on 74 crystals, 83 quadrupole couplings of various elements lay typically 10% from the measured ones, and within 25% four times in five, though small ones can be far off."}, "notes": ["The gradients are for atoms at rest. Vzz is the tensor's principal value of largest size. A coupling is the size of eQVzz/h, for the isotope's tabulated quadrupole moment Q (Stone, IAEA, INDC(NDS)-0833, 2021). A site's number counts its element's sites in the structure's order.", "Our tests had no ²H, and no ¹⁴N in a molecule. Where water or a CH₃, NH₃ or NH₄ group turns, a measured coupling is an average, and can be far smaller.", "The remaining notes are on the crystal's structure and ground state.", "In a crystal of molecules, the gap in r²SCAN+rVV10 was typically 35 to 45% narrower than by G₀W₀ in our tests."], "caution": "Some of these results are doubtful; see the notes after them.", "structure": {"cell": {"a": 8.141, "b": 8.422, "c": 11.519, "alpha": 94.23, "beta": 113.63, "gamma": 105.11}, "sites": [["C", "2i", 0.0264, 0.3943, 0.2669], ["C", "2i", 0.04, 0.4955, 0.6798], ["C", "2i", 0.0602, 0.6801, 0.3609], ["C", "2i", 0.1424, 0.2702, 0.5573], ["C", "2i", 0.1911, 0.4535, 0.2539], ["C", "2i", 0.2037, 0.5526, 0.6585], ["C", "2i", 0.2238, 0.7355, 0.34], ["C", "2i", 0.2549, 0.4435, 0.5982], ["C", "2i", 0.2907, 0.6258, 0.2913], ["C", "2i", 0.2893, 0.0885, 0.8123], ["C", "2i", 0.3188, 0.8396, 0.0684], ["C", "2i", 0.3022, 0.2801, -0.0041], ["C", "2i", 0.3753, 0.0171, 0.7505], ["C", "2i", 0.4077, 0.7668, 0.0094], ["C", "2i", 0.3966, 0.1996, 0.9321], ["C", "2i", 0.4287, 0.9463, 0.1889], ["H", "2i", 0.0508, 0.7392, 0.7601], ["H", "2i", 0.1235, 0.0369, 0.4689], ["H", "2i", 0.1667, 0.8123, 0.0232], ["H", "2i", 0.1372, 0.0605, 0.7668], ["H", "2i", 0.2461, 0.3679, 0.2175], ["H", "2i", 0.2076, 0.3376, 0.9288], ["H", "2i", 0.214, 0.186, 0.0253], ["H", "2i", 0.2859, 0.6846, 0.6885], ["H", "2i", 0.3033, 0.2081, 0.4754], ["H", "2i", 0.2924, 0.9365, 0.6553], ["H", "2i", 0.3234, 0.6808, 0.9169], ["H", "2i", 0.3765, 0.4863, 0.5779], ["H", "2i", 0.4214, 0.6741, 0.2826], ["H", "2i", 0.406, 0.3762, 0.0809], ["O", "2i", 0.1256, 0.9958, 0.1873], ["O", "2i", 0.3287, 0.9066, 0.3805], ["O", "2i", 0.4384, 0.1846, 0.3522], ["N", "2i", 0.0089, 0.7898, 0.4209], ["N", "2i", 0.1913, 0.1638, 0.4945], ["S", "2i", 0.3196, 1.0217, 0.2734]], "relaxed_in": "r²SCAN+rVV10", "starting_structure": "a measured one from the Crystallography Open Database"}, "values": {"sites": {"C1": {"Vzz_1e21_V_per_m2": 2.81, "asymmetry": 0.29}, "C2": {"Vzz_1e21_V_per_m2": 2.2, "asymmetry": 0.2}, "C3": {"Vzz_1e21_V_per_m2": 2.19, "asymmetry": 0.79}, "C4": {"Vzz_1e21_V_per_m2": 2.8, "asymmetry": 0.54}, "C5": {"Vzz_1e21_V_per_m2": 2.6, "asymmetry": 0.22}, "C6": {"Vzz_1e21_V_per_m2": 3.7, "asymmetry": 0.22}, "C7": {"Vzz_1e21_V_per_m2": 3.81, "asymmetry": 0.8}, "C8": {"Vzz_1e21_V_per_m2": 2.22, "asymmetry": 0.59}, "C9": {"Vzz_1e21_V_per_m2": 2.72, "asymmetry": 0.16}, "C10": {"Vzz_1e21_V_per_m2": 3.05, "asymmetry": 0.11}, "C11": {"Vzz_1e21_V_per_m2": 3.21, "asymmetry": 0.23}, "C12": {"Vzz_1e21_V_per_m2": 0.77, "asymmetry": 0.22}, "C13": {"Vzz_1e21_V_per_m2": 3.15, "asymmetry": 0.25}, "C14": {"Vzz_1e21_V_per_m2": 2.74, "asymmetry": 0.07}, "C15": {"Vzz_1e21_V_per_m2": 3.69, "asymmetry": 0.19}, "C16": {"Vzz_1e21_V_per_m2": -2.08, "asymmetry": 0.56}, "H1": {"Vzz_1e21_V_per_m2": 2.85, "asymmetry": 0.06, "isotope": "2H", "quadrupole_coupling_size_MHz": 0.197, "highest_NQR_line_MHz": 0.151}, "H2": {"Vzz_1e21_V_per_m2": 2.91, "asymmetry": 0.2, "isotope": "2H", "quadrupole_coupling_size_MHz": 0.201, "highest_NQR_line_MHz": 0.161}, "H3": {"Vzz_1e21_V_per_m2": 2.85, "asymmetry": 0.05, "isotope": "2H", "quadrupole_coupling_size_MHz": 0.197, "highest_NQR_line_MHz": 0.15}, "H4": {"Vzz_1e21_V_per_m2": 2.8, "asymmetry": 0.07, "isotope": "2H", "quadrupole_coupling_size_MHz": 0.193, "highest_NQR_line_MHz": 0.148}, "H5": {"Vzz_1e21_V_per_m2": 2.92, "asymmetry": 0.07, "isotope": "2H", "quadrupole_coupling_size_MHz": 0.202, "highest_NQR_line_MHz": 0.155}, "H6": {"Vzz_1e21_V_per_m2": 2.78, "asymmetry": 0.04, "isotope": "2H", "quadrupole_coupling_size_MHz": 0.192, "highest_NQR_line_MHz": 0.146}, "H7": {"Vzz_1e21_V_per_m2": 2.74, "asymmetry": 0.03, "isotope": "2H", "quadrupole_coupling_size_MHz": 0.189, "highest_NQR_line_MHz": 0.144}, "H8": {"Vzz_1e21_V_per_m2": 2.87, "asymmetry": 0.03, "isotope": "2H", "quadrupole_coupling_size_MHz": 0.198, "highest_NQR_line_MHz": 0.15}, "H9": {"Vzz_1e21_V_per_m2": 3.62, "asymmetry": 0.19, "isotope": "2H", "quadrupole_coupling_size_MHz": 0.25, "highest_NQR_line_MHz": 0.199}, "H10": {"Vzz_1e21_V_per_m2": 2.77, "asymmetry": 0.05, "isotope": "2H", "quadrupole_coupling_size_MHz": 0.192, "highest_NQR_line_MHz": 0.146}, "H11": {"Vzz_1e21_V_per_m2": 2.88, "asymmetry": 0.07, "isotope": "2H", "quadrupole_coupling_size_MHz": 0.199, "highest_NQR_line_MHz": 0.152}, "H12": {"Vzz_1e21_V_per_m2": 2.87, "asymmetry": 0.07, "isotope": "2H", "quadrupole_coupling_size_MHz": 0.198, "highest_NQR_line_MHz": 0.152}, "H13": {"Vzz_1e21_V_per_m2": 2.87, "asymmetry": 0.06, "isotope": "2H", "quadrupole_coupling_size_MHz": 0.198, "highest_NQR_line_MHz": 0.152}, "H14": {"Vzz_1e21_V_per_m2": 2.79, "asymmetry": 0.04, "isotope": "2H", "quadrupole_coupling_size_MHz": 0.193, "highest_NQR_line_MHz": 0.147}, "O1": {"Vzz_1e21_V_per_m2": 11.2, "asymmetry": 0.16, "isotope": "17O", "quadrupole_coupling_size_MHz": 6.92, "highest_NQR_line_MHz": 2.07}, "O2": {"Vzz_1e21_V_per_m2": 16.9, "asymmetry": 0.9, "isotope": "17O", "quadrupole_coupling_size_MHz": 10.5, "highest_NQR_line_MHz": 2.82}, "O3": {"Vzz_1e21_V_per_m2": 11.8, "asymmetry": 0.05, "isotope": "17O", "quadrupole_coupling_size_MHz": 7.31, "highest_NQR_line_MHz": 2.19}, "N1": {"Vzz_1e21_V_per_m2": -6.94, "asymmetry": 0.53, "Vzz_axis": "at 58° to its shortest bond (to C)", "isotope": "14N", "quadrupole_coupling_size_MHz": 3.43, "highest_NQR_line_MHz": 3.02}, "N2": {"Vzz_1e21_V_per_m2": -7.46, "asymmetry": 0.3, "Vzz_axis": "at 90° to the line to its nearest atom, an H", "isotope": "14N", "quadrupole_coupling_size_MHz": 3.69, "highest_NQR_line_MHz": 3.04}, "S": {"Vzz_1e21_V_per_m2": 7.86, "asymmetry": 0.14, "isotope": "33S", "quadrupole_coupling_size_MHz": 13.2, "highest_NQR_line_MHz": 6.62}}}, "ground_state": {"method": "r²SCAN+rVV10", "program": "dft", "energy_above_hull_meV_per_atom": 215, "magnetic_order": "none"}, "notes_on_the_results": {"notes": ["By Löwdin's projections, N1's p orbital along the axis of Vzz holds 1.57 electrons, and the two across it 1.21 each on average; N2's p orbital along the axis of Vzz holds 1.67 electrons, and the two across it 1.29 each on average. These counts move charge from anions to cations, so they compare only between sites with like neighbours, and to about 0.03 electron. In our tests such counts followed large changes of a gradient, but not always those of about 10%.", "Where the asymmetry is near 1, Vzz's sign and axis say little.", "The remaining notes are on the crystal's structure and ground state.", "Its volume ends 8% smaller than in the measured structure from which it began. The calculation leaves out thermal and zero-point expansion."]}, "run_times": {"this_property": ["r²SCAN+rVV10 single point with electric field gradients (72 atoms, 60 k-points): 39 s on 16 vCPUs (Intel Xeon).", "r²SCAN+rVV10 single point (72 atoms, 60 k-points): 52 s on 16 vCPUs (Intel Xeon).", "Together these used 24 vCPU-minutes."]}}